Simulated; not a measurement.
{"formula": "Na2LiTlBr4", "space_group": "Cmcm", "property": "refractive index and optical absorption", "method": {"name": "r²SCAN with spin–orbit coupling, by independent particles, with the shift that would give HSE06's gap without the coupling, and without excitons, local fields or phonons", "program": "dft", "known_error": "In our tests it missed 15 measured gaps of compounds of Tl, Pb or Bi by 0.4 eV on average, mostly too low, and eight refractive indices were 4% too high."}, "notes": ["Each transition is smeared by 0.1 eV, which limits how well an onset is placed.", "In our tests on five halides of Tl or Pb, HSE06's gap with the coupling was 0.4 to 1.0 eV narrower than the measured one.", "The remaining notes are on the crystal's structure and ground state.", "Without spin–orbit coupling, the gap in r²SCAN+rVV10 of a halide of Tl or Pb is typically about 10% too narrow.", "With spin–orbit coupling a gap in r²SCAN+rVV10 is usually too narrow, so it needn't be nearer the real one than the gap without."], "structure": {"cell": {"a": 4.234, "b": 14.358, "c": 14.499}, "sites": [["Na", "8f", 0, 0.3723, 0.0503], ["Li", "4c", 0, 0.8429, 0.25], ["Tl", "4c", 0, 0.1173, 0.25], ["Br", "4a", 0, 0, 0], ["Br", "4c", 0, 0.4355, 0.25], ["Br", "8f", 0, 0.2623, 0.6163]], "relaxed_in": "r²SCAN+rVV10", "starting_structure": "a calculated one from the Alexandria database"}, "values": {"refractive_index_at_long_wavelengths": 1.85, "electronic_permittivity": 3.44, "refractive_index_at_589_nm": 1.91, "refractive_index_at_589_nm_by_polarisation": {"along a": 1.92, "along b": 1.92, "along c": 1.89}, "birefringence_at_long_wavelengths": 0.023, "birefringence_at_589_nm": 0.023, "abbe_number": 22, "onset_of_direct_absorption_at_1_per_μm_eV": 4.61, "onset_above_band_gap_eV": 0.12, "onset_of_direct_absorption_at_10_per_μm_eV": 4.7, "direct_absorption_at_589_nm_per_μm": 0, "efficiency_of_an_ideal_solar_cell_0.5_μm_thick_by_direct_absorption_percent": 0.0}, "ground_state": {"method": "r²SCAN+rVV10", "program": "dft", "energy_above_hull_meV_per_atom": 26, "magnetic_order": "none"}, "notes_on_the_results": {"notes": ["Every transition is moved up by 0.43 eV, which without the coupling would make the least direct gap 5.02 eV, as in HSE06. The coupling narrows r²SCAN's least direct gap by 0.40 eV, to 4.19 eV, which the shift makes 4.61 eV. It narrows r²SCAN's band gap by 0.46 eV, and the same change turns the 4.95 eV in HSE06 into 4.49 eV.", "All polarisations reach 1 per μm together, at 4.61 eV.", "Up to 12 eV, the mean ε₂, smoothed by 0.1 eV, has peaks of 3.6 at 5.0 eV, 3.9 at 6.1 eV and 4.6 at 9.9 eV.", "Without the coupling, by the same functional and shift, absorption would reach 1 per μm at 5.02 eV, which is 0.07 eV above its band gap of 4.95 eV; the spread between polarisations would be 0.18 eV; the index at 589 nm would be 1.89; the Abbe number would be 24.7; a film's efficiency would be 0.0%."]}, "run_times": {"this_property": ["r²SCAN single point, 2 runs (16 atoms): 15 s (24 k-points) and 19 s (96 k-points) on 4 vCPUs (Intel Xeon).", "r²SCAN single point with band energies, 2 runs (16 atoms, 24 k-points): 5 s (bands at 30 k-points) and 9 s (bands at 60 k-points) on 16 vCPUs (Intel Xeon).", "HSE06 single point with band energies (16 atoms, 12 k-points, bands at 6 k-points): 15 s on 16 vCPUs (Intel Xeon).", "r²SCAN+SOC single point with band energies (16 atoms, 24 k-points, with a search for the band edges over many further k-points): 25 s on 16 vCPUs (Intel Xeon).", "r²SCAN+SOC single point with independent-particle optics (16 atoms, 40 k-points, 1,080-point k-mesh for the optics, 282 bands): 11 min on 16 vCPUs (Intel Xeon).", "r²SCAN single point with independent-particle optics (16 atoms, 40 k-points, 1,080-point k-mesh for the optics, 141 bands): 42 s on 16 vCPUs (AMD EPYC).", "r²SCAN single point with independent-particle optics (16 atoms, 48 k-points, 24-point k-mesh for the optics, 141 bands, k·p interpolation between the k-points): 83 s on 4 vCPUs (Intel Xeon).", "Together these used 3.4 vCPU-hours."]}}